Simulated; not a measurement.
{"formula": "C18S2F10", "space_group": "P-1", "property": "band gap", "method": {"name": "HSE06, without phonons or spin–orbit coupling, but for the values that name the coupling", "program": "dft", "known_error": ""}, "notes": ["Coordinates of k are in the reciprocal axes of the conventional cell."], "values": {"band_gap_eV": 2.88, "gap_type": "indirect, but nearly direct", "valence_top_at": "zone-boundary point k = (0, 0, 0.5)", "conduction_bottom_at": "Γ", "least_direct_gap_eV": 2.89, "least_direct_gap_at": "Γ", "band_gap_with_spin_orbit_eV": 2.88}, "structure": {"cell": {"a": 7.569, "b": 7.689, "c": 12.99, "alpha": 84.34, "beta": 87.32, "gamma": 70.19}, "sites": [["C", "2i", 0.0176, 0.317, 0.0335], ["C", "2i", 0.066, 0.6008, 0.0595], ["C", "2i", 0.0869, 0.4149, 0.0961], ["C", "2i", 0.1396, 0.205, 0.617], ["C", "2i", 0.1625, 0.0217, 0.6527], ["C", "2i", 0.1767, 0.3664, 0.1957], ["C", "2i", 0.2091, 0.3101, 0.6735], ["C", "2i", 0.2175, 0.5184, 0.229], ["C", "2i", 0.228, 0.2019, 0.2607], ["C", "2i", 0.2526, 0.9444, 0.745], ["C", "2i", 0.2985, 0.2329, 0.7659], ["C", "2i", 0.3037, 0.5065, 0.3225], ["C", "2i", 0.3165, 0.1893, 0.3533], ["C", "2i", 0.3229, 0.0475, 0.8043], ["C", "2i", 0.3551, 0.3409, 0.3845], ["C", "2i", 0.4134, 0.0041, 0.9038], ["C", "2i", 0.4497, 0.1602, 0.9355], ["C", "2i", 0.4677, 0.8436, 0.9712], ["S", "2i", 0.1507, 0.7156, 0.143], ["S", "2i", 0.3803, 0.3538, 0.8469], ["F", "2i", 0.0295, 0.1405, 0.0602], ["F", "2i", 0.0484, 0.2788, 0.5296], ["F", "2i", 0.0953, 0.9214, 0.5981], ["F", "2i", 0.1844, 0.4865, 0.6404], ["F", "2i", 0.1971, 0.0504, 0.2362], ["F", "2i", 0.2664, 0.7692, 0.7746], ["F", "2i", 0.3361, 0.6533, 0.3534], ["F", "2i", 0.3656, 0.0309, 0.4138], ["F", "2i", 0.4402, 0.3247, 0.4737], ["F", "2i", 0.4451, 0.6868, 0.9474]], "relaxed_in": "r²SCAN+rVV10", "starting_structure": "a measured one from the Crystallography Open Database"}, "ground_state": {"method": "r²SCAN+rVV10", "program": "dft", "energy_above_hull_meV_per_atom": 278, "band_gap_eV": 2.29, "magnetic_order": "none"}, "notes_on_the_results": {"notes": ["At their nearest, the two edges' k-points lie 0.24 Å⁻¹ apart.", "Spin–orbit coupling doesn't change the gap in r²SCAN on this structure, and so is taken not to change HSE06's."]}, "run_times": {"this_property": ["HSE06 single point with band energies (60 atoms, 12 k-points, bands at 6 k-points): 69 s on 32 vCPUs (Intel Xeon).", "r²SCAN single point, 2 runs (60 atoms): 59 s (18 k-points) and 98 s (60 k-points) on 4 vCPUs.", "r²SCAN single point with band energies, 2 runs (60 atoms, 18 k-points): 57 s (bands at 29 k-points) and 72 s (bands at 94 k-points) on 16 vCPUs (Intel Xeon).", "r²SCAN+SOC single point with band energies (60 atoms, 18 k-points, with a search for the band edges over many further k-points): 42 s on 16 vCPUs (Intel Xeon).", "Together these used 93 vCPU-minutes.", "Of these, the runs added for a study of the band edges with spin–orbit coupling (methods run: r²SCAN, r²SCAN+SOC) used 56 vCPU-minutes.", "A calculation may also rest on runs that weren't added for it."]}}